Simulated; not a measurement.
{"formula": "AuAsSe", "space_group": "P2_1/c", "property": "one free layer's structure and bands, and the energy to peel it off the crystal", "method": {"name": "r²SCAN+rVV10, with HSE06 for the gap that is marked so", "program": "dft", "known_error": "In our tests its exfoliation energies lay within the wide scatter of measurements for three crystals and 35% under the one measurement for a fourth, the gaps of 11 monolayers were on average a fifth narrower than tunnelling spectra give on a substrate (which itself narrows them), and the ionisation energies of three dichalcogenides were within 0.15 eV of the usual values on a substrate, so that with the narrow gaps their affinities came out 0.4 to 0.6 eV too large, while wide-gap BN's ionisation energy was 1.5 eV too small. Those tests were all without HSE06."}, "notes": ["X lies along the layer's a, and Y along its b.", "Here k is in the reciprocal vectors of the layer's cell.", "The layer's other figures leave out spin–orbit coupling.", "The layer was relaxed with about 14 Å of vacuum between its images, keeping its symmetry, and wasn't tested for distortions or unstable vibrations. Its cell is converged to about 0.3% by its stress, with any steps made between relaxations in fixed cells.", "The space group and the ground state are the bulk crystal's, as are the sizes of the errors in the later notes, though their warnings about the method hold for the layer too.", "The remaining notes are on the crystal's structure and ground state.", "The crystal lies 21 meV per atom above another structure of this formula, one from our own calculations in space group Pbca."], "caution": "Some of these results are doubtful; see the notes after them.", "structure": {"free_layer": {"layer_group_in_its_standard_setting": "p2_111", "cell": {"a": 5.637, "b": 5.918, "gamma": 90.0}, "columns": ["element", "x", "y", "height_Å"], "atoms": [["Au", 0.0502, 0.7575, -0.003], ["Au", 0.5502, 0.2425, 0.003], ["As", 0.65, 0.8626, -0.836], ["As", 0.15, 0.1374, 0.836], ["Se", 0.9562, 0.3606, -0.859], ["Se", 0.4562, 0.6394, 0.859]], "relaxed_in": "r²SCAN+rVV10"}, "bulk_crystal": {"cell": {"a": 5.953, "b": 5.761, "c": 8.699, "beta": 109.8}, "sites": [["Au", "4e", 0.241, 0.0111, 0.2474], ["As", "4e", 0.1863, 0.0969, 0.8501], ["Se", "4e", 0.312, 0.608, 0.1516]], "relaxed_in": "r²SCAN+rVV10", "starting_structure": "a calculated one from the Alexandria database"}}, "values": {"exfoliation_energy_meV_per_Å2": 25.9, "exfoliation_energy_meV_per_atom": 148, "layer_band_gap_eV": 1.48, "layer_gap_is_direct": false, "layer_least_direct_gap_eV": 1.68, "layer_valence_top_at": "a point 0.8 of the way from Γ to Y", "layer_conduction_bottom_at": "a point near k = (0.27, 0.4)", "layer_band_gap_hse06_eV": 1.82, "layer_band_gap_with_spin_orbit_eV": 1.44, "layer_ionisation_energy_eV": 5.37, "layer_electron_affinity_eV": 3.89, "layer_magnetic_order": "none", "layer_thickness_between_outermost_nuclei_Å": 1.72, "layer_strain_when_freed_percent": {"least": -2.2, "greatest": -0.6}, "layer_spacing_in_the_crystal_Å": 4.09, "shortest_contact_between_layers_Å": 3.4}, "ground_state": {"method": "r²SCAN+rVV10", "program": "dft", "energy_above_hull_meV_per_atom": 21, "magnetic_order": "none"}, "notes_on_the_results": {"notes": ["Where the edges lie is less sure than the gap, since other valleys may come close.", "In HSE06, by the DFT code, at the same positions and without spin–orbit coupling, the layer's gap is 1.82 eV, indirect by 0.22 eV. The crystal's gap in HSE06 is 0.94 eV.", "In the DFT code's r²SCAN+rVV10, the layer's gap is 1.44 eV with spin–orbit coupling and 1.48 eV without.", "The shortest contact between the crystal's layers is Au–As, which may be partly a chemical bond, unlike those in the van der Waals crystals of our tests.", "The remaining notes are on the crystal's structure and ground state.", "At its size, the gap in r²SCAN+rVV10 is typically 20 to 40% too narrow, by our tests, and can be under half the real one."]}, "run_times": {"this_property": ["r²SCAN+rVV10 single point, 10 runs (12 atoms, 180 k-points): 12 to 22 s each on 16 vCPUs (AMD EPYC), summing to 3.0 min.", "r²SCAN+rVV10 single point, 3 runs (6 atoms, cell with vacuum): from 11 s (12 k-points) to 18 s (36 k-points) on 4 vCPUs (AMD EPYC), summing to 41 s.", "r²SCAN+rVV10 relaxation in a fixed cell, 5 runs (6 atoms, 36 k-points, cell with vacuum): from 10 s (6 steps) to 12 s (4 steps) on 16 vCPUs (AMD EPYC), summing to 54 s.", "r²SCAN+rVV10 single point with band energies, 4 runs (6 atoms, 16 k-points, cell with vacuum): from 13 s to 15 s (both of those: bands at 49 k-points) on 16 vCPUs (AMD EPYC), summing to 57 s.", "r²SCAN+rVV10 single point with band energies, 4 runs (6 atoms, 16 k-points, cell with vacuum): from 17 s (bands at 10 k-points) to 28 s (bands at 30 k-points) on 4 vCPUs (AMD EPYC), summing to 91 s.", "HSE06 single point with band energies (6 atoms, 36 k-points, bands at 6 k-points): 28 s on 32 vCPUs (AMD EPYC).", "HSE06 single point with band energies (12 atoms, 75 k-points, bands at 7 k-points): 51 s on 16 vCPUs (AMD EPYC).", "r²SCAN+rVV10+SOC single point with band energies (6 atoms, 12 k-points, bands at 15 k-points, cell with vacuum): 14 s on 16 vCPUs (AMD EPYC).", "Together these used 2.0 vCPU-hours."]}}